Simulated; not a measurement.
{"material": "amorphous Ga₀.₈Ge₀.₂O₁.₆ on Si", "family": "amorphous insulators on silicon, germanium and other cubic channels", "design": {"channel": "Si", "host": "Ga", "guest": "Ge", "share": 0.2, "nitrogen": 0}, "what": "one periodic stack of amorphous Ga₀.₈Ge₀.₂O₁.₆ and Si(001), with two interfaces", "formula": "Ga40Ge10O96Si88", "method": "A stack is periodic, with two abrupt interfaces on Si(001), and has no native oxide, interlayer, hydrogen or fixed charge. The insulator has just enough extra anions to take the electrons of the faces' cut bonds. The insulator was melted and quenched between the faces by the learned potential PET-MAD, with every mass set to 25 u, under restraints that keep the channel whole, its back bonds free of anions, the anions apart and the film unpolarised. Then r²SCAN relaxed it for up to about eight steps at one k-point, with the channel's inner planes held, and lined up the two sides by the potentials at their atoms. The insulator's edges are medians over 6 cells of the glass alone, which PET-MAD quenched and r²SCAN relaxed. They are from PBE0 with 1/ε∞ of exact exchange, in one snapshot of PET-MAD's zero-point and 300 K vibrations. The channel's edges are HSE06's at r²SCAN's lattice, with the valence edge raised as spin–orbit coupling raises r²SCAN's. The code is our DFT code, but for the channel's lattice and spin–orbit shift and the glass's ε∞, which are VASP's.", "check_against_measurements": {"summary": "This method failed its check, against internal photoemission from one group on 12 channels and photoemission from seven groups on silicon. Between channels, a change in the insulator's conduction edge over the channel's valence edge was 0.68 eV off (root mean square), where 0.5 was allowed and predicting no change gives 0.70. A change of insulator was 0.69 eV off for electrons, against 0.64, and 0.87 for holes, against 0.92. Without silica, both were about twice as far off as predicting no change. Against internal photoemission, the conduction edges of insulators other than silica lay 0.5 eV too low on silicon, on average, and 0.5 eV too high on germanium. Barriers for holes were 0.7 eV too high on average, and Al₂O₃'s and HfO₂'s on silicon 0.9 to 2.3 eV too high. Nine of the alloy channels weren't compared, SiGe among them. The channel's gap, which the barrier for electrons subtracts, is unchecked, as are the density, the permittivity and the bonds.", "properties": {}}, "caveats": ["The potential feels no long-range field, and it sets where the ions near the interface end up, and so the interface's dipole. Melting eight pairs again in r²SCAN moved their mean barriers by up to 0.7 eV, and the standard errors leave that out.", "A stack has a gap if r²SCAN gives it over 0.3 eV at its one k-point. The others are averaged in, and the mean is unsound if they are the majority.", "By our own rule, a cell is partly crystallised if its cations' strongest Bragg peak is over half a perfect crystal's. Glassy ones have 0.15 to 0.4 of it, and some lie between.", "The hybrid's gaps of these glasses can miss those of real films by about 2 eV either way. Silica's is 9.9 eV against a measured 8.9 (Afanas'ev and Stesmans, 2000)."], "this_stack": {"electron_barrier_ev": null, "hole_barrier_ev": null, "r2scan_gap_at_one_k_point_ev": 0.065}, "mean_of_all_stacks": {"electron_barrier_ev": null, "hole_barrier_ev": null, "percent_with_a_gap": 30.0}, "partly_crystallised": false, "strongest_bragg_peak_of_the_cations": 0.32, "mean_atom_of_the_channel_faces": {"bonds_to_insulator_anions": 2.0, "bonds_to_insulator_cations": 0.0, "bonds_along_the_face": 0.0, "share_with_under_four_bonds": 0.0}, "largest_force_left_ev_angstrom": 0.051, "quench_ps": 14.7, "structure_from_learned_potential": {"lattice_angstrom": [[10.88, 0.0, 0.0], [0.0, 10.88, 0.0], [0.0, 0.0, 32.031]], "sites_fractional": [["Si", 0.9719, 0.9815, 0.4244], ["Si", 0.2887, 0.2711, 0.4261], ["Si", 0.9764, 0.478, 0.4266], ["Si", 0.289, 0.7765, 0.4281], ["Si", 0.4918, 0.9818, 0.4152], ["Si", 0.7688, 0.2683, 0.4305], ["Si", 0.4859, 0.4909, 0.43], ["Si", 0.7613, 0.7764, 0.4209], ["Si", 0.1279, 0.3725, 0.3866], ["Si", 0.3767, 0.128, 0.3793], ["Si", 0.1297, 0.8756, 0.3871], ["Si", 0.3799, 0.6275, 0.384], ["Si", 0.6266, 0.3779, 0.3871], ["Si", 0.8701, 0.1276, 0.3834], ["Si", 0.6266, 0.8714, 0.3744], ["Si", 0.8735, 0.6233, 0.3838], ["Si", 0.0024, 0.2503, 0.3416], ["Si", 0.2463, 0.0005, 0.3404], ["Si", 0.0039, 0.7496, 0.3421], ["Si", 0.249, 0.5012, 0.3421], ["Si", 0.5062, 0.2543, 0.3403], ["Si", 0.7517, 0.0055, 0.338], ["Si", 0.498, 0.7441, 0.3375], ["Si", 0.7486, 0.4999, 0.3411], ["Si", 0.125, 0.125, 0.2972], ["Si", 0.375, 0.375, 0.2972], ["Si", 0.125, 0.625, 0.2972], ["Si", 0.375, 0.875, 0.2972], ["Si", 0.625, 0.125, 0.2972], ["Si", 0.875, 0.375, 0.2972], ["Si", 0.625, 0.625, 0.2972], ["Si", 0.875, 0.875, 0.2972], ["Si", 0.0, 0.0, 0.2547], ["Si", 0.25, 0.25, 0.2547], ["Si", 0.0, 0.5, 0.2547], ["Si", 0.25, 0.75, 0.2547], ["Si", 0.5, 0.0, 0.2547], ["Si", 0.75, 0.25, 0.2547], ["Si", 0.5, 0.5, 0.2547], ["Si", 0.75, 0.75, 0.2547], ["Si", 0.125, 0.375, 0.2123], ["Si", 0.375, 0.125, 0.2123], ["Si", 0.125, 0.875, 0.2123], ["Si", 0.375, 0.625, 0.2123], ["Si", 0.625, 0.375, 0.2123], ["Si", 0.875, 0.125, 0.2123], ["Si", 0.625, 0.875, 0.2123], ["Si", 0.875, 0.625, 0.2123], ["Si", 0.0, 0.25, 0.1698], ["Si", 0.25, 0.0, 0.1698], ["Si", 0.0, 0.75, 0.1698], ["Si", 0.25, 0.5, 0.1698], ["Si", 0.5, 0.25, 0.1698], ["Si", 0.75, 0.0, 0.1698], ["Si", 0.5, 0.75, 0.1698], ["Si", 0.75, 0.5, 0.1698], ["Si", 0.125, 0.125, 0.1274], ["Si", 0.375, 0.375, 0.1274], ["Si", 0.125, 0.625, 0.1274], ["Si", 0.375, 0.875, 0.1274], ["Si", 0.625, 0.125, 0.1274], ["Si", 0.875, 0.375, 0.1274], ["Si", 0.625, 0.625, 0.1274], ["Si", 0.875, 0.875, 0.1274], ["Si", 0.0013, 0.9983, 0.0827], ["Si", 0.2518, 0.2489, 0.083], ["Si", 0.0062, 0.4963, 0.0848], ["Si", 0.2477, 0.7512, 0.0838], ["Si", 0.5014, 0.997, 0.0846], ["Si", 0.7555, 0.2452, 0.0852], ["Si", 0.5009, 0.4987, 0.084], ["Si", 0.7515, 0.7492, 0.0837], ["Si", 0.1287, 0.3735, 0.039], ["Si", 0.3762, 0.1197, 0.0414], ["Si", 0.1225, 0.8737, 0.0384], ["Si", 0.3739, 0.6237, 0.0419], ["Si", 0.6312, 0.3712, 0.0442], ["Si", 0.8764, 0.1213, 0.0395], ["Si", 0.6269, 0.8741, 0.0406], ["Si", 0.8823, 0.6228, 0.0436], ["Si", 0.9804, 0.2681, 0.9972], ["Si", 0.2702, 0.9782, 0.9964], ["Si", 0.0152, 0.7258, 0.9963], ["Si", 0.231, 0.5248, 0.9968], ["Si", 0.5257, 0.2276, 0.0029], ["Si", 0.7289, 0.0185, 0.9962], ["Si", 0.4776, 0.7683, 0.0001], ["Si", 0.7783, 0.4768, 0.0033], ["O", 0.1168, 0.3766, 0.5404], ["Ga", 0.1448, 0.8247, 0.6765], ["Ga", 0.8349, 0.8346, 0.9226], ["O", 0.4586, 0.3029, 0.9672], ["Ga", 0.7707, 0.8523, 0.5572], ["Ga", 0.8568, 0.8851, 0.8209], ["Ga", 0.504, 0.2881, 0.5846], ["O", 0.9344, 0.8815, 0.5374], ["O", 0.2981, 0.3343, 0.8026], ["O", 0.3797, 0.9535, 0.5964], ["O", 0.8759, 0.3722, 0.9873], ["O", 0.4835, 0.0877, 0.8265], ["Ge", 0.563, 0.9897, 0.7942], ["O", 0.9581, 0.8144, 0.7753], ["O", 0.7136, 0.6898, 0.5455], ["O", 0.5663, 0.4429, 0.6021], ["Ga", 0.429, 0.5491, 0.6087], ["O", 0.7744, 0.0252, 0.639], ["Ga", 0.9024, 0.5638, 0.8445], ["O", 0.1532, 0.0189, 0.7844], ["O", 0.245, 0.2897, 0.9027], ["Ga", 0.376, 0.8588, 0.7207], ["Ga", 0.4789, 0.484, 0.8489], ["Ga", 0.0311, 0.7882, 0.5731], ["O", 0.647, 0.0541, 0.7548], ["O", 0.0434, 0.6287, 0.8623], ["Ga", 0.6214, 0.088, 0.4979], ["Ga", 0.9409, 0.3768, 0.7625], ["Ga", 0.7906, 0.1319, 0.7659], ["Ge", 0.0815, 0.5355, 0.6894], ["O", 0.9182, 0.3873, 0.7056], ["O", 0.0269, 0.5388, 0.4689], ["O", 0.4184, 0.9218, 0.7749], ["O", 0.91, 0.1717, 0.5483], ["O", 0.9378, 0.6274, 0.7036], ["O", 0.4678, 0.7222, 0.7183], ["Ga", 0.2213, 0.9616, 0.5775], ["O", 0.5289, 0.5421, 0.4756], ["O", 0.8129, 0.7055, 0.824], ["O", 0.5249, 0.1692, 0.626], ["O", 0.5923, 0.4275, 0.8116], ["O", 0.8011, 0.4489, 0.8637], ["Ga", 0.6553, 0.7338, 0.8443], ["Ge", 0.7184, 0.3491, 0.8319], ["O", 0.1378, 0.6615, 0.6588], ["O", 0.0899, 0.9229, 0.6129], ["O", 0.1377, 0.4925, 0.7382], ["O", 0.0622, 0.2624, 0.7718], ["O", 0.2872, 0.9291, 0.6774], ["Ga", 0.0435, 0.1339, 0.8109], ["O", 0.6325, 0.1312, 0.9872], ["O", 0.9751, 0.8693, 0.6809], ["O", 0.2643, 0.2007, 0.47], ["Ge", 0.6546, 0.9133, 0.6496], ["Ga", 0.3932, 0.0512, 0.6452], ["Ga", 0.8007, 0.2847, 0.5324], ["O", 0.2772, 0.4938, 0.9486], ["O", 0.3752, 0.2963, 0.5464], ["O", 0.6731, 0.8955, 0.8223], ["O", 0.9633, 0.7659, 0.9506], ["O", 0.7108, 0.7328, 0.9], ["O", 0.9932, 0.6252, 0.5582], ["O", 0.7083, 0.6845, 0.7513], ["Ga", 0.3097, 0.9617, 0.8217], ["Ga", 0.3489, 0.0088, 0.907], ["Ga", 0.5534, 0.1627, 0.8751], ["O", 0.7338, 0.5533, 0.9639], ["Ga", 0.6958, 0.1643, 0.6165], ["O", 0.3329, 0.562, 0.5577], ["O", 0.1093, 0.4056, 0.655], ["O", 0.293, 0.2899, 0.7086], ["O", 0.5871, 0.0549, 0.4442], ["Ga", 0.2558, 0.4117, 0.5642], ["O", 0.738, 0.9885, 0.5213], ["O", 0.8944, 0.0459, 0.8021], ["O", 0.2137, 0.7239, 0.9059], ["O", 0.6625, 0.2333, 0.5639], ["O", 0.0004, 0.0491, 0.4679], ["O", 0.0462, 0.4363, 0.9056], ["O", 0.2067, 0.0829, 0.5404], ["Ge", 0.0814, 0.2814, 0.9062], ["O", 0.7621, 0.2958, 0.647], ["O", 0.3932, 0.8849, 0.4373], ["O", 0.3848, 0.8781, 0.868], ["O", 0.8031, 0.2945, 0.7859], ["O", 0.256, 0.7075, 0.4714], ["O", 0.2351, 0.0124, 0.9485], ["O", 0.876, 0.788, 0.6056], ["Ga", 0.6908, 0.4564, 0.6443], ["O", 0.8453, 0.4465, 0.5374], ["Ga", 0.3026, 0.2461, 0.8492], ["O", 0.812, 0.5636, 0.6282], ["O", 0.0318, 0.2035, 0.8618], ["O", 0.0315, 0.213, 0.9529], ["Ga", 0.9615, 0.003, 0.6451], ["O", 0.5243, 0.4965, 0.9063], ["O", 0.47, 0.0863, 0.5216], ["O", 0.7102, 0.7779, 0.6743], ["O", 0.6837, 0.7469, 0.4618], ["O", 0.9912, 0.1677, 0.6458], ["O", 0.1997, 0.8004, 0.7352], ["O", 0.727, 0.2292, 0.4803], ["Ga", 0.8723, 0.6628, 0.7588], ["Ge", 0.2429, 0.3091, 0.6579], ["Ga", 0.6186, 0.6141, 0.9311], ["O", 0.2693, 0.1669, 0.6336], ["O", 0.8759, 0.3711, 0.4405], ["Ga", 0.477, 0.8186, 0.5851], ["O", 0.3145, 0.5446, 0.8631], ["O", 0.3774, 0.875, 0.9907], ["O", 0.6321, 0.8868, 0.5951], ["O", 0.1214, 0.6231, 0.986], ["Ga", 0.8295, 0.5896, 0.572], ["O", 0.936, 0.8778, 0.8739], ["O", 0.3838, 0.3824, 0.4383], ["O", 0.6053, 0.5253, 0.6865], ["Ga", 0.3038, 0.7024, 0.5249], ["O", 0.5079, 0.7173, 0.9541], ["O", 0.8577, 0.1342, 0.7145], ["O", 0.2626, 0.0823, 0.8587], ["O", 0.5225, 0.9627, 0.6743], ["Ge", 0.1133, 0.8608, 0.7761], ["O", 0.7026, 0.2084, 0.8572], ["O", 0.4639, 0.7002, 0.6243], ["Ga", 0.3583, 0.7117, 0.8719], ["Ga", 0.1697, 0.549, 0.899], ["Ga", 0.0119, 0.4902, 0.5223], ["Ga", 0.0832, 0.7869, 0.8754], ["Ge", 0.8946, 0.2492, 0.6796], ["O", 0.7762, 0.9602, 0.9528], ["O", 0.1985, 0.8007, 0.5557], ["Ge", 0.3285, 0.1581, 0.5176], ["O", 0.4674, 0.7613, 0.5302], ["O", 0.5058, 0.6642, 0.8422], ["O", 0.4512, 0.3066, 0.8715], ["Ge", 0.6129, 0.6698, 0.7087], ["O", 0.3294, 0.4061, 0.6197], ["O", 0.4963, 0.0738, 0.917], ["O", 0.182, 0.8229, 0.8251], ["Ga", 0.9138, 0.0375, 0.5159], ["Ga", 0.2132, 0.3454, 0.7553], ["Ga", 0.3949, 0.384, 0.9246], ["O", 0.9265, 0.5259, 0.7872], ["Ga", 0.5959, 0.6748, 0.5019], ["Ga", 0.8758, 0.7213, 0.6589], ["O", 0.8699, 0.8737, 0.4331]]}, "structure_after_r2scan": {"lattice_angstrom": [[10.88, 0.0, 0.0], [0.0, 10.88, 0.0], [0.0, 0.0, 32.031]], "sites_fractional": [["Si", 0.9742, 0.981, 0.4229], ["Si", 0.2886, 0.2745, 0.4242], ["Si", 0.9791, 0.4801, 0.4252], ["Si", 0.2853, 0.7729, 0.4269], ["Si", 0.4836, 0.9805, 0.416], ["Si", 0.7745, 0.2713, 0.4287], ["Si", 0.4865, 0.4912, 0.4285], ["Si", 0.7618, 0.7791, 0.4213], ["Si", 0.1283, 0.3739, 0.3855], ["Si", 0.3743, 0.1278, 0.3789], ["Si", 0.1288, 0.8734, 0.3863], ["Si", 0.3802, 0.6273, 0.3833], ["Si", 0.6278, 0.3778, 0.3869], ["Si", 0.8718, 0.1273, 0.3827], ["Si", 0.6251, 0.8742, 0.3759], ["Si", 0.872, 0.6247, 0.384], ["Si", 0.0027, 0.2509, 0.3409], ["Si", 0.2455, 0.9992, 0.34], ["Si", 0.0024, 0.7491, 0.3417], ["Si", 0.2504, 0.5012, 0.3413], ["Si", 0.5058, 0.2534, 0.3403], ["Si", 0.7508, 0.005, 0.3381], ["Si", 0.4993, 0.746, 0.3378], ["Si", 0.749, 0.5002, 0.3409], ["Si", 0.125, 0.125, 0.2972], ["Si", 0.375, 0.375, 0.2972], ["Si", 0.125, 0.625, 0.2972], ["Si", 0.375, 0.875, 0.2972], ["Si", 0.625, 0.125, 0.2972], ["Si", 0.875, 0.375, 0.2972], ["Si", 0.625, 0.625, 0.2972], ["Si", 0.875, 0.875, 0.2972], ["Si", 0.0, 0.0, 0.2547], ["Si", 0.25, 0.25, 0.2547], ["Si", 0.0, 0.5, 0.2547], ["Si", 0.25, 0.75, 0.2547], ["Si", 0.5, 0.0, 0.2547], ["Si", 0.75, 0.25, 0.2547], ["Si", 0.5, 0.5, 0.2547], ["Si", 0.75, 0.75, 0.2547], ["Si", 0.125, 0.375, 0.2123], ["Si", 0.375, 0.125, 0.2123], ["Si", 0.125, 0.875, 0.2123], ["Si", 0.375, 0.625, 0.2123], ["Si", 0.625, 0.375, 0.2123], ["Si", 0.875, 0.125, 0.2123], ["Si", 0.625, 0.875, 0.2123], ["Si", 0.875, 0.625, 0.2123], ["Si", 0.0, 0.25, 0.1698], ["Si", 0.25, 0.0, 0.1698], ["Si", 0.0, 0.75, 0.1698], ["Si", 0.25, 0.5, 0.1698], ["Si", 0.5, 0.25, 0.1698], ["Si", 0.75, 0.0, 0.1698], ["Si", 0.5, 0.75, 0.1698], ["Si", 0.75, 0.5, 0.1698], ["Si", 0.125, 0.125, 0.1274], ["Si", 0.375, 0.375, 0.1274], ["Si", 0.125, 0.625, 0.1274], ["Si", 0.375, 0.875, 0.1274], ["Si", 0.625, 0.125, 0.1274], ["Si", 0.875, 0.375, 0.1274], ["Si", 0.625, 0.625, 0.1274], ["Si", 0.875, 0.875, 0.1274], ["Si", 0.9985, 0.0012, 0.0835], ["Si", 0.2498, 0.2489, 0.0836], ["Si", 0.0061, 0.4961, 0.0858], ["Si", 0.2474, 0.7521, 0.0845], ["Si", 0.5016, 0.9944, 0.0844], ["Si", 0.7532, 0.2468, 0.0862], ["Si", 0.4989, 0.5011, 0.085], ["Si", 0.7474, 0.7521, 0.0838], ["Si", 0.1231, 0.3702, 0.0391], ["Si", 0.375, 0.1194, 0.0432], ["Si", 0.1192, 0.8742, 0.0405], ["Si", 0.3717, 0.6243, 0.0419], ["Si", 0.6263, 0.3719, 0.0464], ["Si", 0.8711, 0.123, 0.0401], ["Si", 0.622, 0.8707, 0.0372], ["Si", 0.8801, 0.6243, 0.0466], ["Si", 0.9653, 0.2748, 0.9982], ["Si", 0.2643, 0.9816, 0.0005], ["Si", 0.0122, 0.7257, 0.0002], ["Si", 0.225, 0.5242, 0.0004], ["Si", 0.5208, 0.2304, 0.0053], ["Si", 0.7238, 0.024, 0.9969], ["Si", 0.4641, 0.7683, 0.9968], ["Si", 0.7697, 0.4836, 0.0082], ["O", 0.1086, 0.3825, 0.5436], ["Ga", 0.149, 0.8236, 0.6816], ["Ga", 0.8372, 0.842, 0.9266], ["O", 0.4467, 0.312, 0.9725], ["Ga", 0.7689, 0.8506, 0.5543], ["Ga", 0.8555, 0.8932, 0.8244], ["Ga", 0.5131, 0.2746, 0.575], ["O", 0.9302, 0.8738, 0.5324], ["O", 0.2801, 0.3418, 0.8066], ["O", 0.3785, 0.9489, 0.5978], ["O", 0.8635, 0.3815, 0.9875], ["O", 0.4758, 0.0787, 0.8313], ["Ge", 0.5615, 0.9917, 0.7969], ["O", 0.9583, 0.8247, 0.7785], ["O", 0.7105, 0.6875, 0.5449], ["O", 0.5618, 0.4341, 0.6019], ["Ga", 0.4312, 0.5458, 0.6077], ["O", 0.7794, 0.0278, 0.6366], ["Ga", 0.9026, 0.576, 0.845], ["O", 0.1345, 0.0376, 0.782], ["O", 0.2349, 0.2918, 0.9097], ["Ga", 0.3722, 0.8569, 0.7258], ["Ga", 0.4727, 0.4969, 0.8548], ["Ga", 0.0295, 0.7927, 0.5697], ["O", 0.6382, 0.0662, 0.7584], ["O", 0.047, 0.6371, 0.862], ["Ga", 0.6274, 0.096, 0.4977], ["Ga", 0.9318, 0.3916, 0.7625], ["Ga", 0.7819, 0.144, 0.769], ["Ge", 0.0795, 0.5385, 0.6909], ["O", 0.9072, 0.3947, 0.7059], ["O", 0.0315, 0.5428, 0.4673], ["O", 0.4193, 0.9158, 0.78], ["O", 0.9226, 0.1676, 0.5456], ["O", 0.9367, 0.6356, 0.7021], ["O", 0.4699, 0.7264, 0.7183], ["Ga", 0.2247, 0.9614, 0.5749], ["O", 0.5286, 0.5425, 0.4746], ["O", 0.8089, 0.7159, 0.8275], ["O", 0.5273, 0.1658, 0.6205], ["O", 0.5864, 0.4509, 0.8158], ["O", 0.8077, 0.4538, 0.8639], ["Ga", 0.6553, 0.7438, 0.8502], ["Ge", 0.7108, 0.3645, 0.833], ["O", 0.1509, 0.6618, 0.6637], ["O", 0.0816, 0.9381, 0.6049], ["O", 0.1226, 0.499, 0.7415], ["O", 0.0491, 0.2738, 0.7715], ["O", 0.2915, 0.9257, 0.6801], ["Ga", 0.0331, 0.1472, 0.8107], ["O", 0.6282, 0.1372, 0.9878], ["O", 0.9842, 0.8733, 0.6777], ["O", 0.2629, 0.2072, 0.4693], ["Ge", 0.6583, 0.9179, 0.647], ["Ga", 0.399, 0.053, 0.6449], ["Ga", 0.8165, 0.2833, 0.53], ["O", 0.2753, 0.5, 0.9521], ["O", 0.3613, 0.3101, 0.5496], ["O", 0.672, 0.9031, 0.8259], ["O", 0.9588, 0.7674, 0.9548], ["O", 0.7124, 0.738, 0.9055], ["O", 0.992, 0.6275, 0.5576], ["O", 0.7114, 0.7043, 0.7505], ["Ga", 0.3258, 0.9593, 0.8321], ["Ga", 0.3347, 0.0293, 0.9144], ["Ga", 0.5368, 0.1785, 0.8765], ["O", 0.7109, 0.5769, 0.9748], ["Ga", 0.6985, 0.169, 0.6166], ["O", 0.329, 0.5669, 0.5587], ["O", 0.1039, 0.4041, 0.659], ["O", 0.2951, 0.3132, 0.7125], ["O", 0.5619, 0.0561, 0.4495], ["Ga", 0.2441, 0.4221, 0.5687], ["O", 0.7386, 0.9927, 0.5213], ["O", 0.8827, 0.059, 0.8071], ["O", 0.2035, 0.7331, 0.9132], ["O", 0.6832, 0.2425, 0.5645], ["O", 0.0077, 0.0476, 0.4665], ["O", 0.0411, 0.4513, 0.9111], ["O", 0.2219, 0.0834, 0.5384], ["Ge", 0.0716, 0.2957, 0.91], ["O", 0.7568, 0.2975, 0.6494], ["O", 0.3872, 0.8817, 0.4378], ["O", 0.3785, 0.8864, 0.8816], ["O", 0.7932, 0.3089, 0.7868], ["O", 0.253, 0.7037, 0.4706], ["O", 0.2199, 0.031, 0.9549], ["O", 0.877, 0.7932, 0.6038], ["Ga", 0.687, 0.4577, 0.6431], ["O", 0.8479, 0.4478, 0.5345], ["Ga", 0.2736, 0.2549, 0.8536], ["O", 0.8094, 0.5644, 0.626], ["O", 0.0527, 0.2339, 0.859], ["O", 0.0068, 0.2185, 0.9522], ["Ga", 0.9675, 0.0074, 0.6419], ["O", 0.5342, 0.4852, 0.9103], ["O", 0.4882, 0.142, 0.5273], ["O", 0.7121, 0.7823, 0.6722], ["O", 0.6865, 0.7547, 0.4636], ["O", 0.9888, 0.1718, 0.649], ["O", 0.1986, 0.8078, 0.7405], ["O", 0.7343, 0.2286, 0.4787], ["Ga", 0.874, 0.6783, 0.7576], ["Ge", 0.2457, 0.3171, 0.6614], ["Ga", 0.616, 0.6148, 0.9325], ["O", 0.2749, 0.1714, 0.64], ["O", 0.8812, 0.3722, 0.4412], ["Ga", 0.4778, 0.8147, 0.5852], ["O", 0.3184, 0.5592, 0.8738], ["O", 0.3681, 0.8786, 0.9868], ["O", 0.6323, 0.8863, 0.5932], ["O", 0.1156, 0.6218, 0.9887], ["Ga", 0.828, 0.5866, 0.5695], ["O", 0.937, 0.8832, 0.877], ["O", 0.3846, 0.3832, 0.4381], ["O", 0.6166, 0.531, 0.6877], ["Ga", 0.3041, 0.7021, 0.5233], ["O", 0.4798, 0.714, 0.9473], ["O", 0.8486, 0.141, 0.7177], ["O", 0.256, 0.086, 0.8624], ["O", 0.5305, 0.9705, 0.6732], ["Ge", 0.1123, 0.8796, 0.7798], ["O", 0.6842, 0.2222, 0.856], ["O", 0.474, 0.695, 0.624], ["Ga", 0.3743, 0.7209, 0.8955], ["Ga", 0.1666, 0.5612, 0.9043], ["Ga", 0.0134, 0.4962, 0.5201], ["Ga", 0.0868, 0.7946, 0.8772], ["Ge", 0.8894, 0.2522, 0.6819], ["O", 0.7733, 0.9728, 0.9523], ["O", 0.1986, 0.8017, 0.554], ["Ge", 0.33, 0.1776, 0.5169], ["O", 0.4666, 0.7622, 0.5298], ["O", 0.5064, 0.6775, 0.8545], ["O", 0.4311, 0.3173, 0.8723], ["Ge", 0.6162, 0.678, 0.708], ["O", 0.3164, 0.422, 0.6235], ["O", 0.4814, 0.0998, 0.9209], ["O", 0.1819, 0.8455, 0.8288], ["Ga", 0.9171, 0.0332, 0.5131], ["Ga", 0.2033, 0.3547, 0.7582], ["Ga", 0.3881, 0.3867, 0.9279], ["O", 0.9164, 0.5405, 0.7872], ["Ga", 0.5942, 0.6752, 0.5004], ["Ga", 0.8736, 0.7216, 0.6558], ["O", 0.8699, 0.8768, 0.4339]]}, "definitions": "The barrier for holes is the channel's valence edge less the insulator's, and that for electrons is the insulator's conduction edge less the channel's. By our own rule, the glass's valence edge passes over one filled level for every 20 anions, which in oxides usually puts it 0.2 to 0.7 eV under the highest, and with nitrogen can put it further. Its conduction edge passes over up to as many empty levels that are spread over fewer than ten atoms.", "notes_on_the_results": {"why_null": "Most of this design's stacks have no gap, so charge can cross their interfaces and pin the line-up. The mean barriers are left null, as are those of each stack with no gap."}, "run_times": ["r²SCAN and HSE06 on the channel's crystal in our DFT code (8 atoms): 26 s on 16 vCPUs (Intel Xeon).", "melt, quench and vibrations of the glass with PET-MAD, 6 runs (117 atoms): 2,057 to 2,194 s each on 4 vCPUs (AMD EPYC).", "r²SCAN relaxation of the glass in our DFT code, 6 runs (117 atoms): 357 to 441 s each on 16 vCPUs (Intel Xeon).", "levels of the glass in our DFT code, once with HSE06 and twice with dielectric-dependent PBE0, 6 runs (117 atoms): 506 to 1,132 s each on 16 vCPUs (Intel Xeon).", "melt and quench of the insulator on the channel with PET-MAD, 10 runs (234 atoms): 721 to 1,698 s each on 16 vCPUs (AMD EPYC, Intel Xeon).", "r²SCAN relaxation of the stack in our DFT code, 10 runs (234 atoms): 121 to 409 s each on 16 vCPUs (AMD EPYC, Intel Xeon)."]}